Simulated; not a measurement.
{"formula": "Hf3Fe8Al", "space_group": "R3m", "property": "relaxed structure and formation energy", "method": {"name": "r²SCAN", "program": "dft", "known_error": "On magnetic metals in our tests, it missed measured formation enthalpies by 0.08 eV per atom and volumes by 2% on average. Its competing phases and elements may have used any of our builds. Put on one zero, their energies agreed within 0.13 meV per atom in nine of ten, but about one magnetic run in fifty ended in another state."}, "notes": ["A learned potential took the relaxation's first steps, and DFT finished it. No distortion of lower symmetry was looked for, except any that an order of spins or orbitals brings, so the crystal may be unstable against one.", "The values with spin–orbit coupling rest on a further run, with no atom moved and the spins started along c. All the others leave it out.", "The hull is built from a list of measured and predicted phases of these elements, in the same method. Most of those were relaxed by a learned potential and then loosely by DFT, which in a few left the potential's cell as it was.", "In our tests the cohesive energies of 22 transition metals missed by 0.4 eV per atom on average, and a compound carries its elements' errors in proportion.", "The states at the Fermi level are averaged over about 0.1 eV.", "A label such as Hf1 counts that element's sites, in the structure's order.", "The formation energy is relative to hcp Hf, ferromagnetic bcc Fe and fcc Al.", "Our list of phases has no other structure of this formula, so none was compared.", "r²SCAN puts the magnetic metals Cr, Fe and Co too low in energy beside many of their compounds, so one that has been made can seem unstable, most of all where that element is among its competing phases. In our tests, the formation energies of CoSb, Co₂P, Zr₂Co, HfCo₂, FeGe, FeSi and Cr₃Si lay about 0.1 to 0.2 eV per atom above measured ones, but those of Pt's alloys with Cr or Fe (CrPt₃, FePt, FePt₃ and Fe₃Pt) lay about as far below.", "r²SCAN can give a metal moments that are too large, or that the real one lacks, and can choose the wrong order."], "values": {"formation_energy_eV_per_atom": -0.231, "energy_above_hull_meV_per_atom": 18, "cohesive_energy_eV_per_atom": 5.23, "band_gap_eV": 0.0, "states_at_fermi_level_per_eV_per_atom": 0.41, "unenhanced_sommerfeld_coefficient_mJ_per_K2_per_mol_of_atoms": 0.97, "density_g_per_cm3": 9.99, "volume_Å3_per_atom": 13.97, "magnetic_order": "ferrimagnetic", "kind_of_order_is_decided_in_this_method": true, "net_moment_μB_per_formula_unit": 15.03, "formation_energy_with_spin_orbit_eV_per_atom": -0.234, "band_gap_with_spin_orbit_eV": 0.0, "states_at_fermi_level_with_spin_orbit_per_eV_per_atom": 0.44, "dimensions_of_bonding": 3, "is_polar": true, "nearest_neighbours_Å": {"Fe–Fe": 2.43, "Hf–Fe": 2.82, "Fe–Al": 2.83}, "neighbours": {"Hf1": "12 Fe (3 at 2.82, 3 at 2.87 and 6 at 2.90 Å), 3 Al at 2.98 Å and 1 Hf at 3.06 Å", "Hf2": "12 Fe (3 at 2.88 and 9 at 2.89 Å) and 4 Hf (3 at 3.04 and 1 at 3.06 Å)", "Hf3": "12 Fe (6 at 2.85, 3 at 2.90 and 3 at 2.96 Å), 1 Al at 2.96 Å and 3 Hf at 3.04 Å", "Fe1": "6 Fe (3 at 2.43 and 3 at 2.45 Å), 3 Al at 2.87 Å and 3 Hf at 2.87 Å [icosahedron]", "Fe2": "6 Fe at 2.47 Å and 6 Hf (3 at 2.88 and 3 at 2.90 Å) [icosahedron]", "Fe3": "6 Fe (3 at 2.45, 2 at 2.46 and 1 at 2.47 Å), 1 Al at 2.83 Å and 5 Hf (2 at 2.89, 2 at 2.90 and 1 at 2.96 Å) [icosahedron]", "Fe4": "6 Fe (1 at 2.43, 2 at 2.45 and 3 at 2.47 Å), 4 Hf (1 at 2.82, 2 at 2.85 and 1 at 2.89 Å) and 2 Al at 2.89 Å [icosahedron]", "Al": "12 Fe (3 at 2.83, 3 at 2.87 and 6 at 2.89 Å) and 4 Hf (1 at 2.96 and 3 at 2.98 Å)"}, "lowest_mixture_of_other_formulas": [{"formula": "HfFe2", "space_group": "Fd-3m", "share_of_atoms": 0.625, "formation_energy_eV_per_atom": -0.256, "structure_is_from": "the Materials Project"}, {"formula": "Fe3Al", "space_group": "R-3m", "share_of_atoms": 0.25, "formation_energy_eV_per_atom": -0.188, "structure_is_from": "our own calculations"}, {"formula": "Hf2Fe3Al", "space_group": "P6_3/mmc", "share_of_atoms": 0.125, "formation_energy_eV_per_atom": -0.335, "structure_is_by_analogy": true}], "energy_above_that_mixture_meV_per_atom": 18}, "structure": {"cell": {"a": 4.914, "c": 24.053}, "sites": [["Hf", "3a", 0, 0, 0], ["Hf", "3a", 0, 0, 0.1271], ["Hf", "3a", 0, 0, 0.5055], ["Fe", "3a", 0, 0, 0.3143], ["Fe", "3a", 0, 0, 0.8147], ["Fe", "9b", 0.167, 0.833, 0.3974], ["Fe", "9b", 0.1674, 0.8326, 0.8988], ["Al", "3a", 0, 0, 0.6287]], "relaxed_in": "r²SCAN", "before_relaxation": {"source": "a calculated one, made by putting other elements into a structure from the Materials Project or the Crystallography Open Database and relaxing it with the learned potential PET-OMat", "space_group": "R3m", "cell": {"a": 4.861, "c": 23.812}, "sites": [["Hf", "3a", 0, 0, 0], ["Hf", "3a", 0, 0, 0.1268], ["Hf", "3a", 0, 0, 0.5065], ["Fe", "3a", 0, 0, 0.3147], ["Fe", "3a", 0, 0, 0.8151], ["Fe", "9b", 0.1671, 0.8329, 0.3976], ["Fe", "9b", 0.167, 0.833, 0.8992], ["Al", "3a", 0, 0, 0.6294]]}}, "notes_on_the_results": {"notes": ["The relaxed crystal is itself among the listed phases, one built by analogy with a form of Zr₃Fe₈Al."]}, "run_times": {"relaxation_and_ground_state": ["The learned potential PET-OMat, first guess at the structure, which DFT may not use (12 atoms): 11 s on 4 vCPUs (AMD EPYC).", "r²SCAN single point, 3 runs (12 atoms, spin-polarised): from 54 s (64 k-points) to 69 s (196 k-points, light settings) on 4 vCPUs, summing to 3.0 min.", "r²SCAN relaxation, 4 runs (spin-polarised): from 27 s (12 atoms, 256 k-points, 6 steps) to 72 s (24 atoms, 128 k-points, 5 steps) on 16 vCPUs (AMD EPYC), summing to 2.7 min.", "r²SCAN single point, 15 runs (12 atoms, light settings): from 14 s (196 k-points) to 56 s (196 k-points, spin-polarised) on 4 vCPUs, summing to 9.7 min.", "r²SCAN single point, 15 runs (spin-polarised): from 14 s (24 atoms, 98 k-points, light settings) to 42 s (24 atoms, 128 k-points, light settings) on 16 vCPUs (AMD EPYC), summing to 6.3 min.", "r²SCAN single point with band energies (12 atoms, 512 k-points, bands at 150 k-points, spin-polarised): 35 s on 16 vCPUs (AMD EPYC).", "r²SCAN single point with density of states (12 atoms, 108 k-points, 864-point k-mesh for the density of states, spin-polarised): 17 s on 16 vCPUs (AMD EPYC).", "r²SCAN+SOC single point with density of states (12 atoms, 108 k-points, 864-point k-mesh for the density of states): 52 s on 16 vCPUs (AMD EPYC).", "Together these used 3.7 vCPU-hours."]}}